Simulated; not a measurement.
{"property": "adsorption energy", "adsorbate": "EtOH", "adsorbate_name": "ethanol", "adsorbate_formula": "C2H6O", "surface": "bare monoclinic ZrO₂(-111)", "series": ["Adsorption of water and the alcohols, ROH, on bare monoclinic ZrO₂(-111), changing the group R", "Adsorption of ethyl compounds, EtX, on bare monoclinic ZrO₂(-111), changing the head group X", "Adsorption of EtOH on bare oxides, changing the oxide", "Adsorption of EtOH on monoclinic ZrO₂(-111), changing how the surface is ended"], "definition": "The energy of the slab with one adsorbate, less those of the relaxed clean slab and the free adsorbate, so that a negative one means binding. It has no zero-point, thermal or spin–orbit term.", "method": "Plane-wave PAW DFT, with a dipole correction and Gaussian smearing of 0.01 eV, extrapolated to none. r²SCAN+rVV10 relaxed the slabs at a cutoff of 570 eV with the Γ point. rev-vdW-DF2, RPBE-D3, HSE06-D3 and ωB97M-V are self-consistent single points on those structures, at 510 eV (570 for ωB97M-V). D3 is the dftd3 library's, with zero damping for RPBE and Becke–Johnson damping for HSE06. The free adsorbate is in a box, at Γ, relaxed from a conformer that the learned potential OrbMol chose. The DFT code's cutoffs are the middle of a smooth edge, and its single points have its search for lower electronic states. The slab's runs have no spin, and that with the adsorbate was tested for a magnetic state.", "slab": "The slab was cut from the bulk crystal, with 3 trilayers, of which the lowest is held. Its back is bare and relaxed. Its cell has 72 O and 36 Zr, and one adsorbate on one side, which is 0.75 per nm².", "search": "The learned potential PET-MAD with D3 proposed poses from 80 starts and 48 further moves. DFT took a few steps in 10 trials, and went on to relax 4. The search was for the whole molecule, and didn't look for its reactions, whose products may lie much lower. Starts were put in contact, so a barrier may lie between the gas and a structure here.", "known_errors": "Against 25 measured energies of small molecules on bare MgO, TiO₂ and ZnO, r²SCAN+rVV10 passed our check. It missed them by 0.12 eV on average (20% of their mean), always binding too strongly, and changes between like cases by 0.08 eV (23%). The other methods' errors in the energies were 9% in rev-vdW-DF2, 17% in RPBE-D3, 24% in HSE06-D3 and 19% in ωB97M-V. In 76 adsorptions of molecules on silicon and, less often, its oxide and nitride, mostly weak ones, the mean differences from our values corrected to CCSD(T) were 8% (0.05 eV) for r²SCAN+rVV10, 10% for rev-vdW-DF2, 12% for ωB97M-V, 15% for RPBE-D3 and 17% for HSE06-D3. In 70 random cases, two searches that were at least as thorough as this one differed by over 0.05 eV in five (by up to 1.2 eV, or about 50%), and in a sixth only one of them found a minimum with the molecule whole. So a lower structure is missed in a few per cent or more. In 25 cases, 1.3 to 2 times the area moved the energy by 0.02 eV on average (1%), and 0.19 at most. In 27 cases on nine crystalline faces, a slab half as thick again moved it by 0.01 eV on average (1%) and 0.08 at most, but on rutile TiO₂(110) the thickness moved it by up to 0.3 eV (12%).", "adsorption_energy_eV": {"r²SCAN+rVV10": -1.5, "rev-vdW-DF2": -1.34, "RPBE-D3": -1.19, "HSE06-D3": -1.5, "ωB97M-V": -1.51}, "agreement": "The 5 functionals agree on the sign. They span 0.32 eV, or 21% of r²SCAN+rVV10's value.", "log10_of_the_desorption_rate_per_s": {"about": "Only an estimate, which takes the binding energy for the barrier. Its prefactor of 1e16 per second is assumed, and could be off by two or three powers of ten. Each 0.1 eV of error in the energy is about another, and r²SCAN+rVV10 mostly binds too strongly, so the true rate is probably higher, and may lie outside the range. A reaction may come first.", "150 °C": {"r²SCAN+rVV10": -2, "range_over_the_functionals": [-2, 2]}, "300 °C": {"r²SCAN+rVV10": 3, "range_over_the_functionals": [3, 6]}}, "in_r²SCAN+rVV10": {"geometry": {"about": "A bond here is a distance within 0.4 Å of the sum of two covalent radii, or 0.3 Å with H.", "binding": "Its O is bonded to 1 Zr of the surface. It donates 1 hydrogen bond.", "bonds_to_the_surface": {"adsorbate O (which had bonds to 1 C and 1 H) to surface Zr (which had bonds to 6 O)": {"ang": [2.25], "bond_index_ICOBI": [0.38]}}, "hydrogen_bonds_ang": [{"adsorbate O–H···O": 1.51}], "height_of_its_lowest_O_over_the_outermost_O_ang": 0.72, "its_most_changed_bonds_free_and_adsorbed_ang": {"O–H": [[0.96, 1.037]]}, "angles_free_and_adsorbed_deg": {"at its bonded O": [[108.3], [111.8]]}, "largest_move_in_the_slab_but_for_H_ang": {"O": 0.4}, "shortest_distance_to_its_periodic_images_ang": 9.38}, "parts_of_the_energy_eV": {"straining_the_slab": 0.41, "straining_the_adsorbate": 0.17, "joining_the_two_in_those_shapes": -2.08}, "rVV10's_term_within_the_whole_eV": -0.29, "bader_charges_e": {"net_on_the_adsorbate's_atoms": 0.0, "at_its_closest_bonds_before_and_after": {"adsorbate O (which had bonds to 1 C and 1 H)": [-1.11, -1.23], "surface Zr (which had bonds to 6 O)": [2.65, 2.68]}}, "dipole_of_the_free_adsorbate_debye": 1.54, "shift_of_the_vacuum_level_on_adsorption_eV": -0.44, "structure": {"about": "In Å, from the slab's nearest atom, with z along the outward normal.", "cell_ang": [[11.97, 0.0, 0.0], [-4.981, 11.115, 0.0], [0.0, 0.0, 30.0]], "adsorbate": ["C 2.29 3.46 2.38", "C 2.03 2.06 1.88", "O 1.21 2.12 0.71", "H 1.35 3.96 2.61", "H 2.81 4.05 1.62", "H 2.91 3.44 3.27", "H 2.98 1.56 1.64", "H 1.51 1.46 2.63", "H 0.72 1.22 0.53"], "nearest_atoms_of_the_slab": ["O 0.00 0.00 0.00", "Zr 1.63 2.93 -1.35", "O -0.40 2.36 -1.33", "O 3.63 2.52 -0.64", "Zr -1.62 0.74 -0.97", "O 2.06 0.93 -1.96", "Zr 1.05 -1.00 -1.47", "O 3.59 6.34 -0.46", "O 0.48 4.71 -1.03", "Zr 4.74 4.43 -0.94", "Zr 4.13 0.48 -1.19", "O 2.91 -1.07 -0.45", "O -0.71 -0.21 -2.49", "O 2.82 4.51 -2.13", "O -2.74 2.63 -0.45", "O 6.28 3.57 -0.02"]}}, "orbital_levels_from_the_vacuum_eV": {"about": "A thin slab's edges differ from a thick crystal's, and may be those of either face. An empty level within 1.2 eV of the vacuum is left out.", "r²SCAN+rVV10": {"clean_slab_over_the_whole_zone": {"highest_filled": -6.85, "lowest_empty": -2.74}, "free_adsorbate": {"highest_filled": -6.51}, "with_the_adsorbate_on_the_mesh": {"highest_filled": -6.44, "lowest_empty": -2.27, "shares_of_those_on_the_adsorbate": [0.0, 0.0]}}, "HSE06": {"clean_slab_over_the_whole_zone": {"highest_filled": -7.54, "lowest_empty": -2.34}, "free_adsorbate": {"highest_filled": -7.46}, "with_the_adsorbate_on_the_mesh": {"highest_filled": -7.13, "lowest_empty": -1.87, "shares_of_those_on_the_adsorbate": [0.0, 0.0]}}}, "runs_below": "They are those on the slab with its adsorbate, and any that ran out of memory. The references' had like inputs, and are left out with their warnings. The first steps were stopped after six on purpose, which the DFT code can call a failure.", "run_times": ["search for poses with the learned potential PET-MAD-S 1.6.0 and D3 (117 atoms): 1,784 s on 16 vCPUs (AMD EPYC).", "r²SCAN+rVV10 first steps from several poses in the DFT code, 3 runs (117 atoms): 315 to 605 s each on 8 vCPUs (AMD EPYC, Intel Xeon).", "r²SCAN+rVV10 relaxation, 3 runs (117 atoms): 108 to 132 s each on 8 vCPUs (AMD EPYC).", "r²SCAN+rVV10 single point, 2 runs (117 atoms): 283 to 381 s each on 8 vCPUs (AMD EPYC).", "rev-vdW-DF2 and RPBE single points (117 atoms): 70 s on 8 vCPUs (AMD EPYC).", "HSE06 single point (117 atoms): 25 s on one H200.", "ωB97M-V single point (117 atoms): 45 s on one H200."]}